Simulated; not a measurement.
{"formula": "CuBS2", "space_group": "I-42d", "property": "second-order optical susceptibility", "method": {"name": "r²SCAN perturbation theory to third order, for the electrons at low frequency with the ions held", "program": "The DFT code, with our own scripts for the figures over directions", "known_error": "In our tests on 17 crystals with gaps over 1.5 eV in r²SCAN, a main entry was typically 15% from the one measured with infrared light and at worst 3 times it, in NaNO₂, and small entries were far rougher."}, "notes": ["The response has local fields but no excitons, and keeps r²SCAN's own gap, which is about 2.0 eV on its k-mesh, though a mesh can miss the band edges.", "d is half of χ⁽²⁾, in Voigt's notation with x, y and z along a, b and c. Symmetry, and Kleinman's at low frequency, gives the entries that aren't listed, and all change sign in the inverted crystal.", "A powder's d is Kurtz and Perry's root mean square over orientations, which ignores phase matching. The largest d is a size, without its sign.", "Where copper's 3d shell is filled, it lies too high in r²SCAN, which tends to make the gap far too narrow, so the electrons' response may be several times too large.", "The remaining notes are on the crystal's structure and ground state.", "r²SCAN puts Cu's and Ag's filled d levels too high, so such a compound's gap is typically 0.6 to 1.1 eV too narrow, and can close."], "structure": {"cell": {"a": 4.988, "c": 9.041}, "sites": [["Cu", "4a", 0, 0, 0], ["B", "4b", 0, 0, 0.5], ["S", "8d", 0.303, 0.25, 0.125]], "relaxed_in": "r²SCAN", "starting_structure": "a calculated one from the Materials Project"}, "values": {"powder_d_pm_per_V": 6.23, "largest_d_with_pump_and_harmonic_polarised_alike_pm_per_V": 8.51, "light_polarised_for_that_d": "at θ = 55° from z and φ = 45° from x", "d_pm_per_V": {"d14": 7.37}, "refractive_indices_for_light_polarised": {"across c": 2.806, "along c": 2.758}, "miller_ratio_pm_per_V": 0.02}, "ground_state": {"method": "r²SCAN", "program": "dft", "energy_above_hull_meV_per_atom": 0, "magnetic_order": "none"}, "notes_on_the_results": {"notes": ["Miller's ratio is the powder's d over the cube of the mean linear susceptibility. The run bounds its own numerical error at 0.05 pm/V in an entry of d."]}, "run_times": {"this_property": ["r²SCAN DFPT Raman tensors and χ⁽²⁾ with their ground state (8 atoms, 5×5×5 k-mesh, 8×8×8 k-mesh for the field's response in a reduced basis): 8.1 min on 16 vCPUs (AMD EPYC)."]}}